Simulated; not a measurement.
{"formula": "BaMnO3", "space_group": "P6_3/mmc", "property": "relaxed structure and ground state", "method": {"name": "LDA", "program": "dft", "in_general": "The crystal is relaxed with density functional theory in a plane-wave PAW code, using LDA, the local density approximation, with spin. DFT starts from a learned potential's guess (PET-MAD or PET-OMat) where that lies near the starting structure, and from the starting structure too where the guess goes far. A few collinear magnetic orders are tried wherever a moment survives, and the relaxation keeps the starting symmetry unless such an order lowers it. All this is at 0 K, for perfectly ordered crystals, without zero-point energy, spin–orbit coupling, a Hubbard U or long-range dispersion forces.", "caveats": ["Its PAW files were made for PBE, and in tests two programs' LDA formation energies typically differed by 0.01 eV per atom, and by 0.02 in oxides."]}, "structure": {"cell": {"a": 5.573, "c": 4.669}, "sites": [["Ba", "2c", "1/3", "2/3", 0.25], ["Mn", "2a", 0, 0, 0], ["O", "6h", 0.849, 0.698, 0.25]], "relaxed_in": "LDA", "starting_structure": "a calculated one from the Materials Project", "before_relaxation": {"space_group": "P6_3mc", "cell": {"a": 5.721, "c": 4.882}, "sites": [["Ba", "2b", "1/3", "2/3", 0], ["Mn", "2a", 0, 0, 0.2344], ["O", "6c", 0.1477, 0.8523, 0.4842]]}}, "values": {"volume_Å3_per_atom": 12.56, "density_g_per_cm3": 6.36, "formation_energy_eV_per_atom": -2.612, "band_gap_eV": 1.39, "least_direct_gap_eV": 1.51, "magnetic_order": "antiferromagnetic", "net_spin_moment_μB_per_formula_unit": 0.0, "largest_atomic_spin_moment_μB": 1.96}, "measured": ["Measured at an unlisted temperature: a = 5.699 Å and c = 4.815 Å (Cussen and Battle, Chemistry of Materials 12, 831, 2000; COD 4002228). The relaxed volume is 7.3% smaller. In the measured cell, the relaxed fractional coordinates put every atom within 0.02 Å of its measured place."], "notes_on_the_results": {"notes": ["Relaxed BaMnO₃: space group P6_3/mmc, 10 atoms in the primitive cell, 12.56 Å³ per atom, 6.36 g/cm³", "The crystal began in space group P6_3mc with 10 atoms in the primitive cell, and ended within 0.03 Å of this higher symmetry.", "Neighbours: Ba has 12 O (6 at 2.79 and 6 at 2.92 Å) [BaO₁₂ anticuboctahedron]. Mn has 6 O at 1.87 Å and 2 Mn at 2.33 Å [MnO₆ octahedron, angles 85 to 95°]. O has 2 Mn at 1.87 Å (77° apart) and 4 Ba (2 at 2.79 and 2 at 2.92 Å). The shortest Ba–Mn distance is 3.42 Å and Ba–Ba 3.97 Å.", "DFT ends in this structure both from the starting structure and from a learned potential's guess.", "Formation energy: −2.612 eV per atom, from bcc Ba (space group Im-3m), α-Mn (space group I-43m) and O₂ molecules.", "Magnetism: antiferromagnetic, with no net moment. Spins are opposed in all of the Mn–Mn pairs at 2.33 Å. The spins form alternating (102) layers, 2.1 Å apart. The moments within atomic spheres, whose radii are about 0.4 of each atom's shortest bond and so grow with it, are Mn ±1.96 μB.", "This is the lowest state found from 12 collinear starts. On the structure relaxed from parallel spins, rougher runs with fewer k-points give the states these energies in meV per Mn, by the share of Mn–Mn pairs that are opposed: this order (all at 2.29 Å and 2/3 at 5.60 Å), −223; all at 2.29 Å and none at 5.60 Å, −219; half at 2.29 Å and 2/3 at 5.60 Å, −80; half at 2.29 Å and none at 5.60 Å, −76; parallel, 0. With each relaxed and with the full k-points, this state lies 253 meV per Mn below parallel spins. The list leaves out further states, from −5.9 up. In the list, the state at 0 is a metal.", "Band gap (LDA): 1.39 eV, indirect. The least direct gap is 1.51 eV. That is in the zone of the magnetic cell, which is twice as large as the crystal's primitive cell and folds its bands."]}, "run_times": {"this_calculation": ["The learned potential PET-OMat, first guess at the structure, which DFT may not use (10 atoms): 10 s on 4 vCPUs (Intel Xeon).", "LDA single point, 16 runs: from 5 s (10 atoms, 175 k-points, light settings) to 29 s (20 atoms, 108 k-points, spin-polarised, light settings) on 4 vCPUs, summing to 3.4 min.", "LDA single point, 2 runs (20 atoms, spin-polarised, light settings): 10 s (108 k-points) and 15 s (144 k-points) on 16 vCPUs (AMD EPYC).", "LDA relaxation, 6 runs (spin-polarised): from 9 s (10 atoms, 891 k-points, 4 steps) to 24 s (10 atoms, 392 k-points, 11 steps) on 16 vCPUs (AMD EPYC), summing to 77 s.", "LDA relaxation, 2 runs (10 atoms, 150 k-points, spin-polarised): 9 s (2 steps) and 18 s (9 steps) on 4 vCPUs (AMD EPYC).", "LDA single point with band energies, 2 runs (20 atoms, 150 k-points, spin-polarised): 17 s (bands at 28 k-points) and 29 s (bands at 79 k-points) on 16 vCPUs (AMD EPYC).", "Together these used 55 vCPU-minutes."]}}